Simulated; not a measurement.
{"formula": "PbO", "space_group": "Aem2", "property": "refractive index and optical absorption", "method": {"name": "r²SCAN+rVV10 by independent particles, moved to HSE06's gap, without excitons, local fields, phonons or spin–orbit coupling", "program": "dft", "known_error": "In our tests on 54 crystals with direct gaps over 1.2 eV, it missed the refractive index measured below the gap by 3% on average, while Abbe numbers were about a quarter too high, and absorption near the edge was often only half the measured."}, "notes": ["Local fields would lower the index and the absorption most for light polarised perpendicular to its layers. In our tests on four layered semiconductors, that index less the one within the layers was 0.2 to 0.6 too high, so a large birefringence may be half the real one, and a small one many times too small or of the wrong sign. If p, d or f levels of Pb form a band edge, spin–orbit coupling mixes them, which can shrink the spread between polarisations.", "The onsets share the error of HSE06's gap. In our tests on 56 compounds of Tl, Pb or Bi, HSE06 without spin–orbit coupling missed the measured gap by 0.5 eV on average, and was usually too wide.", "Coordinates of k are in the reciprocal axes of the conventional cell.", "The remaining notes are on the crystal's structure and ground state.", "The gap in r²SCAN+rVV10 is typically 20 to 30% too narrow, by our tests.", "With spin–orbit coupling a gap in r²SCAN+rVV10 is usually too narrow, so it needn't be nearer the real one than the gap without."], "caution": "Some of these results are doubtful; see the notes after them.", "structure": {"cell": {"a": 6.057, "b": 4.871, "c": 5.07}, "sites": [["Pb", "4c", 0.229, 0.25, 0], ["O", "4c", 0.1344, 0.25, 0.444]], "relaxed_in": "r²SCAN+rVV10", "starting_structure": "a calculated one from the Open Quantum Materials Database"}, "values": {"refractive_index_at_long_wavelengths": 2.56, "electronic_permittivity": 6.54, "refractive_index_at_589_nm": 2.77, "refractive_index_at_589_nm_by_polarisation": {"along a": 2.63, "along b": 2.87, "along c": 2.79}, "birefringence_at_long_wavelengths": 0.158, "birefringence_at_589_nm": 0.248, "abbe_number": 8.3, "onset_of_direct_absorption_at_1_per_μm_eV": 2.81, "onset_above_band_gap_eV": 0.24, "onset_of_direct_absorption_at_10_per_μm_eV": 3.14, "direct_absorption_at_589_nm_per_μm": 0, "efficiency_of_an_ideal_solar_cell_0.5_μm_thick_by_direct_absorption_percent": 6.2}, "measured": ["Measured on PbO (phase not stated): refractive index 2.61 (average).", "Measured on PbO (litharge, P4/nmm): refractive index 2.665 (at 671 nm, in the basal plane, lithium line).", "Measured on PbO (P4/nmm): refractive index 2.535 (at 671 nm, along c).", "Measured on PbO (phase not stated): refractive index 2.51 (at 590 nm).", "Measured on PbO (tetragonal (litharge)): refractive index 2.665 (single crystal, at 670.8 nm, in the basal plane, 298 K).", "Measured on PbO (litharge, P4/nmm): refractive index 2.535 (at 671 nm, along c, lithium line).", "Measured on PbO (litharge, tetragonal): refractive index 2.665 (at 671 nm, in the basal plane, lithium light).", "Measured on PbO (litharge, tetragonal): refractive index 2.535 (at 671 nm, along c, lithium light).", "Measured on PbO (massicot, Pbcm): size of the birefringence 0.2.", "Measured on PbO (massicot, Pbcm): size of the birefringence 0.2 (at 671 nm, greatest minus least index, Li light).", "Measured on PbO (phase not stated): size of the birefringence 0.13."], "ground_state": {"method": "r²SCAN+rVV10", "program": "dft", "energy_above_hull_meV_per_atom": 36, "magnetic_order": "none"}, "notes_on_the_results": {"notes": ["Every transition is moved up by 0.50 eV, which makes the least direct gap 2.81 eV, as in HSE06. The band gap in HSE06 is 2.56 eV, and without phonons nothing is absorbed between the two.", "The transition across r²SCAN+rVV10's least direct gap, at a point near k = (0.5, 0.38, 0.38), is allowed: its Kane energy 2|p|²/m is 3.39 eV, as a mean over polarisations (0.00 along a, 6.0 along b and 4.2 along c).", "Some polarisation reaches 1 per μm at 2.81 eV, and at 3.19 eV all of them do, a spread of 0.38 eV. By axis, it is first reached at 3.19 eV along a, 2.81 eV along b and 2.81 eV along c.", "Up to 10 eV, the mean ε₂, smoothed by 0.1 eV, has peaks of 10 at 4.7 eV and 6.4 at 7.2 eV.", "Sunlight (AM1.5G) offers 5.5 mA/cm² above the band gap of 2.56 eV, of which a film 500 nm thick on a mirror, with no reflection at its front, absorbs 3.0 by direct transitions. With only the radiative loss of a perfect absorber with that gap, a film's efficiency would be 6.2%.", "Spin–orbit coupling, which is left out, narrows the least direct gap by 0.21 eV, and may move the onsets by as much. The Abbe number would be lower, with the edge so near to blue light.", "The remaining notes are on the crystal's structure and ground state.", "The crystal lies 36 meV per atom above another structure of this formula, a measured one (COD 9012701) in space group P4/nmm."]}, "run_times": {"this_property": ["HSE06 single point with band energies (4 atoms, 128 k-points, bands at 3 k-points): 9 s on 16 vCPUs (AMD EPYC).", "r²SCAN+rVV10 single point with independent-particle optics (4 atoms, 216 k-points, 36 bands, k·p interpolation between the k-points): 29 s on 4 vCPUs (AMD EPYC).", "r²SCAN+rVV10 single point with independent-particle optics (4 atoms, 216 k-points, 1 k-point for the optics, 8 empty bands): 11 s on 4 vCPUs (AMD EPYC).", "Together these used 5.1 vCPU-minutes."]}}